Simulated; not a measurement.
{"formula": "TiPdBi", "space_group": "I4/mmm", "property": "magnetic ground state among collinear orders", "method": {"name": "r²SCAN", "program": "dft", "known_error": "On metals with no moment on V to Ni or in an f shell in our tests, it told rightly whether a magnet has a net moment or is an antiferromagnet in 4 of 7, gave moments to 7 of 18 that have no magnetic order, and made weak magnets' moments several times too large. Its competing phases and elements may have used any of our builds. Put on one zero, their energies agreed within 0.13 meV per atom in nine of ten, but about one magnetic run in fifty ended in another state."}, "notes": ["The moments are spins alone, and a site's is that within a sphere whose radius is about 0.4 of its atom's shortest bond.", "The values with spin–orbit coupling rest on a further run, with no atom moved and the spins started along c. All the others leave it out.", "The polarisation is averaged over about 0.1 eV.", "r²SCAN can give a metal moments that are too large, or that the real one lacks, and can choose the wrong order."], "caution": "Some of these results are doubtful; see the notes after them.", "structure": {"cell": {"a": 4.149, "c": 14.116}, "sites": [["Ti", "4c", 0, 0.5, 0], ["Pd", "4e", 0, 0, 0.1293], ["Bi", "4e", 0, 0, 0.3416]], "relaxed_in": "r²SCAN", "starting_structure": "a calculated one from the Alexandria database"}, "values": {"magnetic_order": "ferromagnetic", "kind_of_order_is_decided_in_this_method": true, "net_moment_μB_per_formula_unit": 1.12, "magnetisation_T": 0.21, "site_moments_μB": {"Ti": 0.83, "Pd": 0.07}, "spin_polarisation_at_fermi_level_percent": 27, "with_spin_orbit": {"sizes_of_spin_moments_μB": {"Ti": 0.83}, "net_spin_moment_μB_per_formula_unit": 1.09}, "without_it_on_the_same_k_points": {"sizes_of_spin_moments_μB": {"Ti": 0.82}, "net_spin_moment_μB_per_formula_unit": 1.08}, "list_of_orders": [{"order": "parallel spins", "energy_meV_per_magnetic_atom": 0}, {"order": "spins opposed in none of the Ti–Ti pairs at 2.93 Å and all at 7.06 Å", "energy_meV_per_magnetic_atom": 12.5}, {"order": "spins opposed in 1/4 of the Ti–Ti pairs at 2.93 Å and none at 7.06 Å", "energy_meV_per_magnetic_atom": 24}, {"order": "spins opposed in half of the Ti–Ti pairs at 2.93 Å and half at 7.06 Å", "energy_meV_per_magnetic_atom": 38}]}, "ground_state": {"method": "r²SCAN", "program": "dft", "energy_above_hull_meV_per_atom": 5}, "notes_on_the_results": {"notes": ["By their coarse meshes of k-points, the list's energies can be several meV off.", "This is the lowest state found from ten collinear starts. The list's distances and energies, per Ti, are from rougher runs with fewer k-points, on the structure relaxed from parallel spins. With the full k-points, and relaxed only where that promised a gain, the best other state lies 9.8 meV per Ti higher. The list leaves out further states, from +75 up."]}}